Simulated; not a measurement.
{"material": "amorphous Hf₆₅Zr₃₅ oxide", "family": "amorphous high-κ oxides", "design": {"base": "Hf", "second": "Zr", "second_percent": 35, "third": null, "third_percent": 0, "fourth": null, "fourth_percent": 0, "nitrogen": 0}, "nominal_atomic_percent": {"Hf": 21.67, "O": 66.67, "Zr": 11.67}, "method": "One cell of this glass, which learned potentials quenched from the melt and DFT then relaxed. One cell's values scatter about the glass's. Springs kept the hot anions from pairing. So fast a quench leaves more disorder than a real glass has, and the composition may really crystallise or unmix. VASP then calculated the cells in r²SCAN+rVV10 at one k-point, without spin. A cell counts as relaxed if no force is over 0.15 eV/Å. A learned potential proposes how the ions follow a strain or a field, and directions in which it slides are pinned. That can leave one cell's modulus a fifth too high. The moduli are Voigt's averages, an upper bound. Neighbours are counted within 1.32 times the cation's usual distance to its three nearest anions, and their means are over the cations. The mean bond length averages each kind of bond's median. The formation energy is from the elements' crystals and molecules, whose runs had their own cutoff and k-meshes, with no correction. The electrons' responses are plain r²SCAN's. The spectrum is of independent electrons on a finer mesh, with the empty bands raised by HSE06's shift. Tauc's line is fitted where α is 30,000 to 200,000 per cm, and no gap is given where it ends well below the cells' lowest transitions. The index is at 633 nm, from ε∞ in a finite field, with that spectrum's dispersion.", "check_against_measurements": {"summary": "Against measurements on dense films and bulk glasses of oxides and oxynitrides, this method's mean error, and its root-mean-square error in a change, were: density 1% low and 5% (45 cases); Young's modulus 18% low and 21% (29 cases); index 1% high and 3% (34 cases); dielectric constant κ 3% low and 37% (76 cases); Tauc gap 13% low and 23% (31 cases, and 1 with no value). Over amorphous materials of all sorts, they were 1% high and 2% for 50 bond lengths, and 1% high and 13% for 53 coordination numbers. No formation energy or thermal conductivity was compared.", "properties": {"density": {"bar": "met", "least_change_taken_as_resolved": "12%"}, "Young's modulus": {"bar": "missed, with an error in a change of 21% (23% among films), against a bar of 11% and 64% for predicting no change", "least_change_taken_as_resolved": "26%"}, "refractive index": {"bar": "missed, with an error in a change of 4.1% among films, against a bar of 3.5% and 19% for predicting no change", "least_change_taken_as_resolved": "7%"}, "dielectric constant κ": {"bar": "missed, with an error in a change of 37% (45% among films), against a bar of 15% and 90% for predicting no change", "least_change_taken_as_resolved": "57%"}, "Tauc gap": {"bar": "missed, with an error in a change of 23%, against a bar of 9% and 39% for predicting no change", "least_change_taken_as_resolved": "26%"}, "mean bond length": {"bar": "missed, with an error in a change of 2.7% among films, against a bar of 2% and 22% for predicting no change", "least_change_taken_as_resolved": "4%"}, "mean coordination number": {"bar": "missed, with an error in a change of 13% (15% among films), against a bar of 10% and 69% for predicting no change", "least_change_taken_as_resolved": "17%"}}}, "known_limit": "In the comparison with measurements, five of nine films with much La or Zr had a calculated κ of 1.6 to 1.8 times the measured one, though two of LaLuO₃ had a third too little. So a rise in κ that comes from adding either may not be real.", "atoms_in_the_cell": {"Hf": 22, "O": 68, "Zr": 12}, "density_g_per_cm3": 8.122, "youngs_modulus_gpa": 116.306, "mean_coordination": 6.382, "mean_bond_length_angstrom": 2.117, "formation_energy_ev_per_atom": -3.678, "static_dielectric_constant": 21.723, "refractive_index": 2.139, "tauc_gap_ev": 5.092, "bulk_modulus_gpa": 125.057, "shear_modulus_gpa": 43.237, "electronic_dielectric_constant": 4.434, "hse06_gap_between_levels_at_gamma_ev": 5.287, "failures": [], "structure_from_the_learned_potential": {"cubic_cell_side_angstrom": 10.799, "positions_angstrom": {"Hf": [[8.688, 10.331, 7.912], [10.02, 0.373, 3.625], [4.285, 1.269, 1.969], [1.173, 2.924, 0.962], [6.142, 8.234, 7.278], [10.003, 4.283, 9.494], [6.367, 0.652, 5.279], [7.191, 6.16, 2.778], [6.282, 9.598, 1.994], [4.539, 4.779, 1.032], [4.536, 3.721, 4.345], [1.051, 8.532, 5.998], [6.418, 2.213, 9.258], [3.246, 10.735, 4.585], [4.19, 7.35, 4.016], [8.267, 8.661, 4.764], [3.83, 7.985, 0.481], [1.569, 5.724, 2.83], [9.385, 6.872, 7.903], [8.724, 0.517, 0.235], [0.476, 1.295, 8.864], [3.457, 10.495, 8.703]], "O": [[2.746, 1.61, 0.563], [1.177, 8.676, 0.57], [4.375, 8.531, 2.394], [4.802, 6.293, 10.359], [5.079, 3.477, 10.209], [10.504, 9.974, 2.053], [0.118, 5.48, 8.197], [9.517, 2.604, 8.647], [8.022, 7.074, 6.329], [2.532, 7.419, 9.629], [2.771, 4.154, 0.228], [1.557, 10.552, 9.709], [8.841, 4.482, 6.483], [5.262, 0.029, 3.543], [4.625, 0.078, 6.122], [1.332, 0.54, 4.91], [2.538, 6.272, 4.436], [2.724, 3.787, 5.349], [4.859, 3.184, 2.27], [7.858, 2.509, 10.674], [7.494, 0.383, 9.306], [8.791, 1.518, 2.133], [0.578, 3.152, 6.55], [6.692, 8.112, 3.433], [2.368, 1.491, 8.179], [4.557, 8.725, 8.321], [8.158, 6.979, 1.016], [10.76, 1.312, 0.171], [7.712, 8.16, 8.76], [0.712, 1.581, 2.568], [0.392, 4.688, 4.441], [2.63, 8.808, 4.736], [1.939, 9.475, 7.526], [7.819, 1.16, 6.689], [3.093, 6.361, 1.657], [8.164, 9.633, 1.163], [3.021, 4.633, 8.061], [10.141, 7.469, 9.937], [1.923, 3.788, 2.642], [5.095, 5.647, 3.107], [2.858, 10.627, 2.51], [5.176, 7.747, 5.655], [8.791, 4.755, 2.918], [8.37, 5.521, 9.197], [4.885, 4.984, 5.86], [10.244, 8.681, 7.584], [8.96, 7.188, 3.646], [6.722, 4.936, 1.105], [0.095, 6.709, 2.095], [5.904, 8.325, 0.41], [10.255, 0.614, 7.248], [3.42, 1.921, 3.927], [4.684, 1.283, 8.948], [5.866, 6.341, 8.051], [9.849, 10.256, 9.636], [9.891, 2.139, 4.618], [7.952, 10.548, 4.004], [6.628, 3.395, 7.757], [7.219, 5.317, 4.632], [2.26, 6.953, 6.951], [10.147, 4.004, 0.717], [5.907, 0.572, 1.07], [10.704, 6.716, 5.96], [1.048, 3.18, 9.607], [7.334, 9.606, 6.407], [3.634, 9.869, 10.654], [10.178, 9.405, 4.876], [6.037, 2.555, 4.907]], "Zr": [[6.927, 6.775, 10.223], [8.366, 3.384, 1.597], [1.459, 5.07, 6.378], [9.925, 8.092, 1.134], [3.232, 3.031, 9.303], [9.356, 5.535, 4.775], [1.308, 2.584, 4.45], [6.667, 5.016, 6.608], [9.384, 2.495, 6.541], [1.463, 10.637, 1.078], [0.88, 8.65, 9.292], [3.697, 6.529, 8.284]]}}, "structure_relaxed_by_dft": {"cubic_cell_side_angstrom": 10.77, "positions_angstrom": {"Hf": [[8.66, 10.27, 7.909], [10.014, 0.365, 3.62], [4.27, 1.269, 1.959], [1.169, 2.919, 0.965], [6.125, 8.235, 7.273], [9.999, 4.279, 9.469], [6.356, 0.648, 5.273], [7.158, 6.158, 2.758], [6.255, 9.568, 1.998], [4.517, 4.766, 1.03], [4.517, 3.719, 4.335], [1.056, 8.497, 5.974], [6.414, 2.196, 9.227], [3.239, 10.71, 4.573], [4.172, 7.341, 4.017], [8.244, 8.641, 4.753], [3.806, 7.966, 0.475], [1.571, 5.701, 2.836], [9.357, 6.847, 7.87], [8.714, 0.497, 0.251], [0.472, 1.297, 8.817], [3.449, 10.466, 8.672]], "O": [[2.749, 1.615, 0.543], [1.186, 8.64, 0.568], [4.357, 8.517, 2.389], [4.774, 6.26, 10.318], [5.074, 3.45, 10.192], [10.47, 9.959, 2.029], [0.136, 5.476, 8.171], [9.489, 2.606, 8.624], [7.989, 7.077, 6.297], [2.535, 7.394, 9.599], [2.753, 4.152, 0.222], [1.553, 10.522, 9.662], [8.827, 4.503, 6.471], [5.243, 0.037, 3.539], [4.615, 0.065, 6.122], [1.315, 0.528, 4.888], [2.527, 6.246, 4.454], [2.717, 3.765, 5.347], [4.86, 3.175, 2.267], [7.849, 2.493, 10.646], [7.484, 0.37, 9.301], [8.778, 1.502, 2.131], [0.561, 3.136, 6.543], [6.641, 8.091, 3.457], [2.365, 1.485, 8.134], [4.552, 8.708, 8.342], [8.139, 6.961, 1.009], [10.743, 1.303, 0.157], [7.715, 8.158, 8.717], [0.716, 1.589, 2.557], [0.389, 4.66, 4.414], [2.63, 8.781, 4.701], [1.951, 9.458, 7.488], [7.761, 1.165, 6.72], [3.081, 6.346, 1.658], [8.136, 9.593, 1.181], [3.004, 4.616, 8.041], [10.114, 7.435, 9.904], [1.963, 3.776, 2.639], [5.071, 5.63, 3.099], [2.846, 10.607, 2.504], [5.129, 7.72, 5.677], [8.743, 4.75, 2.895], [8.357, 5.504, 9.171], [4.863, 4.989, 5.849], [10.237, 8.652, 7.551], [8.925, 7.183, 3.604], [6.687, 4.956, 1.072], [0.099, 6.678, 2.09], [5.883, 8.287, 0.412], [10.205, 0.609, 7.22], [3.413, 1.914, 3.919], [4.683, 1.273, 8.906], [5.87, 6.336, 8.041], [9.829, 10.203, 9.618], [9.843, 2.13, 4.607], [7.929, 10.529, 3.995], [6.628, 3.408, 7.745], [7.199, 5.313, 4.611], [2.244, 6.947, 6.944], [10.126, 3.985, 0.722], [5.898, 0.568, 1.069], [10.667, 6.7, 5.922], [1.05, 3.168, 9.578], [7.301, 9.597, 6.375], [3.604, 9.862, 10.653], [10.158, 9.366, 4.847], [6.024, 2.558, 4.904]], "Zr": [[6.897, 6.73, 10.199], [8.335, 3.36, 1.597], [1.455, 5.056, 6.365], [9.894, 8.063, 1.138], [3.227, 3.007, 9.282], [9.328, 5.524, 4.737], [1.303, 2.581, 4.436], [6.653, 5.017, 6.584], [9.324, 2.492, 6.523], [1.476, 10.609, 1.052], [0.888, 8.613, 9.261], [3.702, 6.495, 8.255]]}}, "run_times": ["melt and quench on the learned potential PET-MAD-S 1.6 (with VASP's single points, to correct its pressure), 4 runs (99 to 102 atoms): 3,514 to 11,478 s each on 4 vCPUs (AMD EPYC, Intel Xeon).", "r²SCAN+rVV10 relaxation in VASP, 6 runs (99 to 102 atoms): 287 to 1,282 s each on 16 vCPUs (AMD EPYC, Intel Xeon).", "r²SCAN response to a field in VASP, 4 runs (99 to 102 atoms): 1,493 to 4,545 s each on 16 vCPUs (AMD EPYC).", "r²SCAN+rVV10 force constants in VASP, 4 runs (99 to 102 atoms): 484 to 975 s each on 16 vCPUs (AMD EPYC).", "r²SCAN+rVV10 elastic constants in VASP, 6 runs (99 to 102 atoms): 847 to 1,384 s each on 16 vCPUs (AMD EPYC, Intel Xeon).", "HSE06 levels in VASP, 4 runs (99 to 102 atoms): 182 to 321 s each on 16 vCPUs (AMD EPYC, Intel Xeon).", "r²SCAN optical spectrum in VASP, 4 runs (99 to 102 atoms): 515 to 1,828 s each on 16 vCPUs (AMD EPYC, Intel Xeon).", "melt and quench on the learned potential PET-MAD-S 1.6, 2 runs (102 atoms): 6,699 to 7,429 s each on 4 vCPUs (AMD EPYC)."]}